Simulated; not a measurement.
{"formula": "LiSH", "space_group": "Ama2", "property": "electric field gradients and quadrupole couplings", "method": {"name": "r²SCAN", "program": "dft", "known_error": "In our tests on 74 crystals, 83 quadrupole couplings of various elements lay typically 10% from the measured ones, and within 25% four times in five, though small ones can be far off."}, "notes": ["The gradients are for atoms at rest. Vzz is the tensor's principal value of largest size. A coupling is the size of eQVzz/h, for the isotope's tabulated quadrupole moment Q (Stone, IAEA, INDC(NDS)-0833, 2021).", "Our tests had no ²H.", "The remaining notes are on the crystal's structure and ground state.", "The gap in r²SCAN is typically 20 to 30% too narrow, by our tests."], "structure": {"cell": {"a": 6.114, "b": 5.604, "c": 5.508}, "sites": [["Li", "4a", 0, 0, 0], ["H", "4b", 0.25, 0.0712, 0.4415], ["S", "4b", 0.25, 0.2368, 0.265]], "relaxed_in": "r²SCAN", "starting_structure": "a calculated one from the Alexandria database"}, "values": {"sites": {"Li": {"Vzz_1e21_V_per_m2": -0.019, "asymmetry": 0.19, "Vzz_axis": "at 35° to its shortest bond (to S)", "isotope": "7Li", "quadrupole_coupling_size_MHz": 0.019, "highest_NQR_line_MHz": 0.009}, "H": {"Vzz_1e21_V_per_m2": 2.27, "asymmetry": 0.02, "isotope": "2H", "quadrupole_coupling_size_MHz": 0.157, "highest_NQR_line_MHz": 0.118}, "S": {"Vzz_1e21_V_per_m2": 17.7, "asymmetry": 0.11, "isotope": "33S", "quadrupole_coupling_size_MHz": 29.6, "highest_NQR_line_MHz": 14.8}}}, "ground_state": {"method": "r²SCAN", "program": "dft", "energy_above_hull_meV_per_atom": 0, "magnetic_order": "none"}, "run_times": {"this_property": ["r²SCAN single point with electric field gradients (6 atoms, 392 k-points): 6 s on 4 vCPUs (Intel Xeon)."]}}